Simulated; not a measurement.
{"formula": "ZrPtIn", "space_group": "P-62c", "property": "relaxed structure and formation energy", "method": {"name": "r²SCAN", "program": "dft", "known_error": "On alloys and other crystals with few anions or none in our tests, it missed measured formation enthalpies by 0.05 eV per atom and volumes by 1.5% on average. Its competing phases and elements may have used any of our builds. Put on one zero, their energies agreed within 0.13 meV per atom in nine of ten, but about one magnetic run in fifty ended in another state."}, "notes": ["A learned potential took the relaxation's first steps, and DFT finished it. No distortion of lower symmetry was looked for, except any that an order of spins or orbitals brings, so the crystal may be unstable against one.", "The values with spin–orbit coupling rest on a further run, with no atom moved. All the others leave it out.", "The hull is built from a list of measured and predicted phases of these elements, in the same method. Most of those were relaxed by a learned potential and then loosely by DFT, which in a few left the potential's cell as it was.", "In our tests the cohesive energies of 22 transition metals missed by 0.4 eV per atom on average, and a compound carries its elements' errors in proportion.", "The states at the Fermi level are averaged over about 0.1 eV.", "A label such as Pt1 counts that element's sites, in the structure's order.", "The formation energy is relative to ω-Zr (lower in r²SCAN than its usual form), fcc Pt and tetragonal In."], "caution": "Some of these results are doubtful; see the notes after them.", "structure": {"cell": {"a": 7.458, "c": 7.29}, "sites": [["Zr", "6h", 0.019, 0.4088, 0.25], ["Pt", "2b", 0, 0, 0.25], ["Pt", "4f", "1/3", "2/3", 0.5364], ["In", "6g", 0.7309, 0, 0]], "relaxed_in": "r²SCAN", "before_relaxation": {"source": "a calculated one from the Open Quantum Materials Database", "space_group": "P-62c", "cell": {"a": 7.5, "c": 7.297}, "sites": [["Zr", "6h", 0.0193, 0.4083, 0.25], ["Pt", "2b", 0, 0, 0.25], ["Pt", "4f", "1/3", "2/3", 0.5348], ["In", "6g", 0.7301, 0, 0]]}}, "values": {"formation_energy_eV_per_atom": -0.932, "energy_above_hull_meV_per_atom": 0, "cohesive_energy_eV_per_atom": 5.52, "band_gap_eV": 0.0, "states_at_fermi_level_per_eV_per_atom": 0.35, "unenhanced_sommerfeld_coefficient_mJ_per_K2_per_mol_of_atoms": 0.83, "density_g_per_cm3": 11.38, "volume_Å3_per_atom": 19.51, "magnetic_order": "none", "formation_energy_with_spin_orbit_eV_per_atom": -0.928, "band_gap_with_spin_orbit_eV": 0.0, "states_at_fermi_level_with_spin_orbit_per_eV_per_atom": 0.26, "dimensions_of_bonding": 3, "is_polar": false, "nearest_neighbours_Å": {"Pt–In": 2.71, "Zr–Pt": 2.86}, "neighbours": {"Zr": "5 Pt (2 at 2.86, 1 at 2.98 and 2 at 3.01 Å), 6 In (2 at 3.07, 2 at 3.13 and 2 at 3.27 Å) and 4 Zr (2 at 3.65 and 2 at 3.75 Å)", "Pt1": "6 In at 2.71 Å and 3 Zr at 2.98 Å", "Pt2": "3 In at 2.77 Å, 6 Zr (3 at 2.86 and 3 at 3.01 Å) and 1 Pt at 3.11 Å", "In": "4 Pt (2 at 2.71 and 2 at 2.77 Å) and 6 Zr (2 at 3.07, 2 at 3.13 and 2 at 3.27 Å)"}, "shortest_distances_of_other_pairs_Å": {"In–In": 3.48}, "lowest_mixture_of_other_formulas": [{"formula": "Zr2Pt2In", "space_group": "P4_2/mnm", "share_of_atoms": 0.741, "formation_energy_eV_per_atom": -1.063, "structure_is_from": "our own calculations"}, {"formula": "ZrIn3", "space_group": "I4/mmm", "share_of_atoms": 0.148, "formation_energy_eV_per_atom": -0.335, "structure_is_from": "the Materials Project"}, {"formula": "PtIn2", "space_group": "Fm-3m", "share_of_atoms": 0.111, "formation_energy_eV_per_atom": -0.608, "structure_is_from": "the Materials Project"}], "energy_above_that_mixture_meV_per_atom": -28}, "notes_on_the_results": {"notes": ["Learned potentials relaxed some other structures of this formula and put them higher, and DFT didn't calculate them, so one may still be lower. The nearest is in space group P-62m, and is estimated to lie about 20 meV per atom higher.", "The relaxed crystal is itself among the listed phases, one built by analogy with a form of ZrPtAl.", "No lower state came from starting with parallel spins."]}, "run_times": {"relaxation_and_ground_state": ["The learned potential PET-MAD, first guess at the structure, which DFT may not use (18 atoms): 15 s on 4 vCPUs (AMD EPYC).", "r²SCAN single point, 4 runs (18 atoms): from 17 s (5×5×5 k-mesh, light settings) to 30 s (5×5×5 k-mesh, spin-polarised, light settings) on 4 vCPUs (AMD EPYC), summing to 95 s.", "r²SCAN single point (18 atoms, 7×7×7 k-mesh): 12 s on 16 vCPUs (AMD EPYC).", "r²SCAN relaxation (18 atoms, 5×5×5 k-mesh, 5 steps): 9 s on 16 vCPUs (AMD EPYC).", "r²SCAN single point with band energies (18 atoms, 162 k-points, bands at 80 k-points): 28 s on 16 vCPUs (AMD EPYC).", "r²SCAN single point with density of states (18 atoms, 4×4×4 k-mesh, 8×8×8 k-mesh for the density of states): 12 s on 16 vCPUs (AMD EPYC).", "r²SCAN+SOC single point with density of states (18 atoms, 4×4×4 k-mesh, 8×8×8 k-mesh for the density of states): 42 s on 16 vCPUs (AMD EPYC).", "Together these used 35 vCPU-minutes."]}}